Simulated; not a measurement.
{"formula": "Rb2PbO3", "space_group": "Pnma", "property": "effective masses", "method": {"name": "r²SCAN without spin–orbit coupling or phonons, as the bare bands' conductivity masses, averaged over each edge's carriers at 300 K", "program": "The DFT code and BoltzTraP2 26.3.1", "known_error": "We have no test on bands as narrow as its holes', whose masses depend strongly on the functional, and whose real carriers often hop as small polarons, while in our tests the electrons' masses of 12 semiconductors were 8% off HSE06's."}, "notes": ["A carrier's mass is the harmonic mean over directions.", "The distance to the next band is the least at one k-point, among the states within 0.1 eV of the edge.", "Coordinates of k are in the reciprocal axes of the conventional cell.", "The remaining notes are on the crystal's structure and ground state.", "The gap in r²SCAN is typically 20 to 30% too narrow, by our tests."], "values": {"electron_mass_mₑ": 0.51, "electron_masses_by_direction_mₑ": {"along a": 0.38, "along b": 0.6, "along c": 0.63}, "electron_density_of_states_mass_mₑ": 0.5, "effective_density_of_conduction_states_at_300_K_per_cm3": 8.9e+18, "conduction_bottom_at": "Γ", "distance_to_the_next_conduction_band_eV": 0.6, "hole_mass_mₑ": 10, "hole_masses_by_direction_mₑ": {"along a": 4.5, "along b": 20, "along c": 42}, "hole_density_of_states_mass_mₑ": 11, "effective_density_of_valence_states_at_300_K_per_cm3": 9.7e+20, "valence_top_at": "near k = (0, 0.37, 0)", "distance_to_the_next_valence_band_eV": 0.0}, "structure": {"cell": {"a": 6.061, "b": 10.911, "c": 7.392}, "sites": [["Rb", "8d", 0.2346, 0.087, 0.1076], ["Pb", "4c", 0.2657, 0.25, 0.6571], ["O", "4c", 0.3376, 0.25, 0.3885], ["O", "8d", 0.0068, 0.1201, 0.7289]], "relaxed_in": "r²SCAN", "starting_structure": "a measured one from the Crystallography Open Database"}, "ground_state": {"method": "r²SCAN", "program": "dft", "energy_above_hull_meV_per_atom": 0, "magnetic_order": "none"}, "notes_on_the_results": {"notes": ["The valence band comes within 0.02 eV of its top at Γ too."]}, "run_times": {"this_property": ["r²SCAN single point with band energies, 6 runs (24 atoms, 24 k-points): from 10 s (bands at 30 k-points) to 41 s (bands at 138 k-points) on 16 vCPUs (AMD EPYC), summing to 2.6 min.", "r²SCAN single point with band energies (24 atoms, 24 k-points, bands at 1 k-point): 13 s on 4 vCPUs (AMD EPYC).", "BoltzTraP2, band interpolation and Boltzmann transport (24 atoms, 14 bands, 300 irreducible k-points): 11 s on 4 vCPUs (AMD EPYC).", "Together these used 43 vCPU-minutes."]}}